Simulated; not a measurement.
{"formula": "Ca5RhPd4", "space_group": "P4/mmm", "property": "relaxed structure and formation energy", "method": {"name": "r²SCAN", "program": "dft", "known_error": "On alloys and other crystals with few anions or none in our tests, it missed measured formation enthalpies by 0.05 eV per atom and volumes by 1.5% on average. Its competing phases and elements may have used any of our builds. Put on one zero, their energies agreed within 0.13 meV per atom in nine of ten, but about one magnetic run in fifty ended in another state."}, "notes": ["A learned potential took the relaxation's first steps, and DFT finished it. No distortion of lower symmetry was looked for, except any that an order of spins or orbitals brings, so the crystal may be unstable against one.", "The hull is built from a list of measured and predicted phases of these elements, in the same method. Most of those were relaxed by a learned potential and then loosely by DFT, which in a few left the potential's cell as it was.", "In our tests the cohesive energies of 22 transition metals missed by 0.4 eV per atom on average, and a compound carries its elements' errors in proportion.", "The states at the Fermi level are averaged over about 0.1 eV.", "A label such as Ca1 counts that element's sites, in the structure's order.", "The formation energy is relative to fcc Ca, fcc Rh and fcc Pd (ferromagnetic in r²SCAN, unlike the real metal; the moments lower that metal by about 10 meV per Pd atom).", "Our list of phases has no other structure of this formula, so none was compared."], "structure": {"cell": {"a": 3.522, "c": 16.951}, "sites": [["Ca", "1a", 0, 0, 0], ["Ca", "2g", 0, 0, 0.2025], ["Ca", "2g", 0, 0, 0.4043], ["Rh", "1d", 0.5, 0.5, 0.5], ["Pd", "2h", 0.5, 0.5, 0.1013], ["Pd", "2h", 0.5, 0.5, 0.3025]], "relaxed_in": "r²SCAN", "before_relaxation": {"source": "a calculated one from the Alexandria database", "space_group": "P4/mmm", "cell": {"a": 3.575, "c": 16.834}, "sites": [["Ca", "1a", 0, 0, 0], ["Ca", "2g", 0, 0, 0.2016], ["Ca", "2g", 0, 0, 0.4036], ["Rh", "1d", 0.5, 0.5, 0.5], ["Pd", "2h", 0.5, 0.5, 0.1007], ["Pd", "2h", 0.5, 0.5, 0.3012]]}}, "values": {"formation_energy_eV_per_atom": -0.585, "energy_above_hull_meV_per_atom": 40, "cohesive_energy_eV_per_atom": 3.81, "band_gap_eV": 0.0, "states_at_fermi_level_per_eV_per_atom": 0.34, "unenhanced_sommerfeld_coefficient_mJ_per_K2_per_mol_of_atoms": 0.8, "density_g_per_cm3": 5.76, "volume_Å3_per_atom": 21.03, "magnetic_order": "none", "dimensions_of_bonding": 3, "is_polar": false, "nearest_neighbours_Å": {"Ca–Rh": 2.97, "Ca–Pd": 3.01}, "neighbours": {"Ca1": "8 Pd at 3.02 Å and 6 Ca (2 at 3.43 and 4 at 3.52 Å)", "Ca2": "8 Pd (4 at 3.01 and 4 at 3.02 Å) and 6 Ca (1 at 3.42, 1 at 3.43 and 4 at 3.52 Å)", "Ca3": "4 Rh at 2.97 Å, 4 Pd at 3.03 Å and 6 Ca (1 at 3.24, 1 at 3.42 and 4 at 3.52 Å)", "Rh": "8 Ca at 2.97 Å and 2 Pd at 3.35 Å", "Pd1": "8 Ca at 3.02 Å and 6 Pd (1 at 3.41, 1 at 3.43 and 4 at 3.52 Å)", "Pd2": "8 Ca (4 at 3.01 and 4 at 3.03 Å), 1 Rh at 3.35 Å and 5 Pd (1 at 3.41 and 4 at 3.52 Å)"}, "shortest_distances_of_other_pairs_Å": {"Rh–Rh": 3.52}, "lowest_mixture_of_other_formulas": [{"formula": "CaPd", "space_group": "Cmcm", "share_of_atoms": 0.6, "formation_energy_eV_per_atom": -0.67, "structure_is_by_analogy": true}, {"formula": "Ca3Pd2", "space_group": "R-3", "share_of_atoms": 0.25, "formation_energy_eV_per_atom": -0.621, "structure_is_from": "the Materials Project"}, {"formula": "CaRh2", "space_group": "P6_3/mmc", "share_of_atoms": 0.15, "formation_energy_eV_per_atom": -0.448, "structure_is_by_analogy": true}], "energy_above_that_mixture_meV_per_atom": 40}, "notes_on_the_results": {"notes": ["No lower state came from starting with parallel or opposed spins."]}, "run_times": {"relaxation_and_ground_state": ["The learned potential PET-MAD, first guess at the structure, which DFT may not use (10 atoms): 13 s on 4 vCPUs (AMD EPYC).", "r²SCAN single point, 8 runs (10 atoms): from 14 s (196 k-points, light settings) to 27 s (392 k-points) on 4 vCPUs (AMD EPYC), summing to 2.8 min.", "r²SCAN single point, 4 runs (20 atoms, spin-polarised, light settings): from 11 s (98 k-points) to 22 s (128 k-points) on 16 vCPUs, summing to 64 s.", "r²SCAN relaxation (10 atoms, 256 k-points, 8 steps): 21 s on 16 vCPUs (AMD EPYC).", "r²SCAN single point with band energies (10 atoms, 256 k-points, bands at 130 k-points): 13 s on 16 vCPUs (AMD EPYC).", "Together these used 38 vCPU-minutes."]}}